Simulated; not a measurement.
{"formula": "YAl2Ge2", "space_group": "P-3m1", "property": "phonon-limited electrical resistivity", "method": {"name": "Harmonic phonons and their coupling to the electrons by linear response in r²SCAN, without spin–orbit coupling, and then the Boltzmann equation, whose result our own script scales to the converged plasma energy", "program": "dft", "known_error": "In our tests it gave 0.35 to 1.6 times the measured resistivities of 37 compounds, and typically 0.85 times."}, "notes": ["The mesh of phonons stands for a supercell 13 Å wide. The electrons' smearing of 0.4 eV, with which the phonons were calculated, can hide a weak charge-density wave. For the sums over the Fermi surface, the phonons and their coupling were interpolated onto a much denser mesh.", "The resistivity that is given without an axis is the inverse of the conductivity's mean over directions, the mean free path is a mean too, and the plasma energy a root mean square.", "In our tests on 20 superconductors, λ in r²SCAN was typically 1.5 times the value inferred from experiment."], "structure": {"cell": {"a": 4.238, "c": 6.656}, "sites": [["Y", "1a", 0, 0, 0], ["Al", "2d", "1/3", "2/3", 0.3566], ["Ge", "2d", "1/3", "2/3", 0.7398]], "relaxed_in": "r²SCAN", "starting_structure": "a measured one from the Crystallography Open Database"}, "values": {"resistivity_300K_microohm_cm": 18, "resistivity_by_axis_300K_microohm_cm": {"a": 13, "c": 120}, "resistivity_rise_300K_percent_per_K": 0.37, "resistivity_77K_microohm_cm": 2.9, "resistivity_of_8nm_wire_along_best_of_three_axes_300K_microohm_cm": 23, "current_weighted_mean_free_path_300K_nm": 9.7, "drude_lifetime_300K_fs": 12, "electronic_thermal_conductivity_by_wiedemann_franz_300K_W_per_m_K": 40, "plasma_energy_eV": 4.8, "plasma_energy_by_axis_eV": {"a": 5.7, "c": 1.8}, "root_mean_square_fermi_speed_1e6_m_per_s": 0.79, "states_of_both_spins_at_fermi_level_per_eV_per_atom": 0.29, "electron_phonon_coupling_lambda": 0.32, "transport_electron_phonon_coupling": 0.37, "phonon_energy_below_which_half_of_the_transport_coupling_lies_meV": 16, "phonon_energy_below_which_half_of_the_resistivity_at_77K_lies_meV": 13}, "ground_state": {"method": "r²SCAN", "program": "dft", "energy_above_hull_meV_per_atom": 0, "magnetic_order": "none"}, "notes_on_the_results": {"notes": ["In μΩ cm, the resistivity is 1207 times the transport coupling, λ_tr, over the square of the plasma energy in eV, times 0.95 for how fully 300 K excites the phonons, and times 1.00 for the rest: the current favours the states that scatter least, and the bands change within kT of the Fermi level. The rise with temperature and the value at 77 K are by Ziman's formula, which at 77 K lay 10 to 80% above the full Boltzmann equation in our tests.", "The wire is a square one along a, the best of three directions at right angles, whose walls scatter every electron diffusely. Wires in other directions may differ: in our two tests on cubic metals, they gave up to 7% more in NiAl, and about twice as much in ReO₃.", "The mean free path isn't scaled to the converged plasma energy, and its convergence with the mesh for the Fermi surface wasn't checked. With an eighth of the points on the mesh for the Fermi surface, the resistivity comes out 2% higher, and changes by up to 2% along single directions, and the wire's differs by 7%. The full mesh's density of states is within 3% of the converged one. The phonons' own mesh wasn't refined. At q = (0.5, 0, 0) and q = (0.5, 0, 0.5) in the reciprocal axes of the cell that is given, where a distortion would double the primitive cell, the phonons are merely interpolated, so an instability there could be missed."]}, "run_times": {"this_property": ["r²SCAN single point, 2 runs (5 atoms): 5 s (108 k-points) and 9 s (972 k-points) on 4 vCPUs (AMD EPYC).", "r²SCAN relaxation (5 atoms, 450 k-points, 4 steps): 11 s on 4 vCPUs (AMD EPYC).", "r²SCAN DFPT electron–phonon coupling with its ground state, Boltzmann resistivity and Eliashberg equations (5 atoms, 486 k-points, 18-point q-mesh, 9,216-point fine k- and q-mesh): 17 min on 60 vCPUs (Intel Xeon).", "Together these used 17 vCPU-hours."]}}